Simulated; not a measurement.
{"formula": "CsLuCuSe3", "space_group": "P2_1/m", "property": "band gap", "method": {"name": "HSE06, without phonons or spin–orbit coupling", "program": "dft", "known_error": "In our tests HSE06 closed several narrow gaps, of up to 0.3 eV, and an optical one of 0.75 eV. A zero can also be false where the real crystal has a lower symmetry."}, "notes": ["The calculation keeps the crystal's symmetry, so it could miss a gap that needs orbitals or charges to order, or atoms to pair."], "structure": {"cell": {"a": 9.538, "b": 3.994, "c": 9.893, "beta": 113.21}, "sites": [["Cs", "2e", 0.2211, 0.25, 0.2538], ["Lu", "2e", 0.6755, 0.25, 0.1371], ["Cu", "2e", 0.0805, 0.25, 0.6081], ["Se", "2e", 0.122, 0.25, 0.8644], ["Se", "2e", 0.517, 0.25, 0.8353], ["Se", "2e", 0.8124, 0.25, 0.4505]], "relaxed_in": "r²SCAN+rVV10", "starting_structure": "a calculated one from the Open Quantum Materials Database"}, "values": {"band_gap_eV": 0.0}, "ground_state": {"method": "r²SCAN+rVV10", "program": "dft", "energy_above_hull_meV_per_atom": 36, "band_gap_eV": 0.0, "magnetic_order": "none"}, "run_times": {"this_property": ["HSE06 single point with band energies (12 atoms, 48 k-points, bands at 10 k-points): 2.0 min on 16 vCPUs (Intel Xeon).", "HSE06 single point (12 atoms, 48 k-points): 49 s on 16 vCPUs (Intel Xeon).", "Together these used 45 vCPU-minutes."]}}